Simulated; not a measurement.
{"formula": "Ti2O3F", "space_group": "Pmn2_1", "property": "relaxed structure and formation energy", "method": {"name": "r²SCAN+U (U = 1.4 eV on Ti)", "program": "dft", "known_error": "On oxides and halides with a U in our tests, it missed measured formation enthalpies by 0.03 eV per atom and volumes by 1% on average. Its competing phases and elements may have used one too. Put on one zero, their energies agreed within 0.13 meV per atom in nine of ten, but about one magnetic run in fifty ended in another state."}, "notes": ["A learned potential took the relaxation's first steps, and DFT finished it. No distortion of lower symmetry was looked for, except any that an order of spins or orbitals brings, so the crystal may be unstable against one.", "The hull is built from a list of measured and predicted phases of these elements, in the same method. Most of those were relaxed by a learned potential and then loosely by DFT, which in a few left the potential's cell as it was.", "The energies of the metals with a U, and of O₂, F₂ and Cl₂, each have a shift that is fitted to measured formation enthalpies.", "In our tests on fluorides of Cr and Co, the method favoured the metal's higher valence by about 0.2 eV per metal atom, which bears on the energy above the hull.", "The states at the Fermi level are averaged over about 0.1 eV.", "A label such as Ti1 counts that element's sites, in the structure's order.", "The formation energy is relative to Ti's fitted energy, O₂'s fitted energy and F₂'s fitted energy.", "r²SCAN+U can choose the wrong magnetic order, or give one to a crystal that really has none.", "A U can give moments to a compound with one d electron that really has none, as it does the metal SrVO₃, and VO₂, whose ions really pair."], "caution": "Some of these results are doubtful; see the notes after them.", "values": {"formation_energy_eV_per_atom": -3.328, "energy_above_hull_meV_per_atom": 25, "band_gap_eV": 0.0, "states_at_fermi_level_per_eV_per_atom": 0.24, "unenhanced_sommerfeld_coefficient_mJ_per_K2_per_mol_of_atoms": 0.56, "density_g_per_cm3": 4.11, "volume_Å3_per_atom": 10.97, "magnetic_order": "ferromagnetic", "kind_of_order_is_decided_in_this_method": true, "net_moment_μB_per_formula_unit": 1.0, "dimensions_of_bonding": 3, "is_polar": true, "nearest_neighbours_Å": {"Ti–O": 1.86, "Ti–F": 2.11}, "neighbours": {"Ti1": "5 O (1 at 1.86, 2 at 1.96 and 2 at 2.01 Å) and 1 F at 2.18 Å [TiO₅F octahedron, uneven bonds, angles 82 to 99°]", "Ti2": "4 O (1 at 1.93, 2 at 1.95 and 1 at 1.98 Å) and 2 F at 2.11 Å [TiO₄F₂ octahedron, angles 85 to 99°]", "O1": "3 Ti (1 at 1.93 and 2 at 1.95 Å)", "O2": "3 Ti (2 at 1.96 and 1 at 1.98 Å)", "O3": "3 Ti (1 at 1.86 and 2 at 2.01 Å)", "F": "3 Ti (2 at 2.11 and 1 at 2.18 Å)"}, "shortest_distances_of_other_pairs_Å": {"Ti–Ti": 2.98}, "lowest_mixture_of_other_formulas": [{"formula": "Ti3O5F", "space_group": "Pmn2_1", "share_of_atoms": 0.75, "formation_energy_eV_per_atom": -3.338, "structure_is_by_analogy": true}, {"formula": "TiOF", "space_group": "Pmn2_1", "share_of_atoms": 0.25, "formation_energy_eV_per_atom": -3.4, "structure_is_from": "our own calculations"}], "energy_above_that_mixture_meV_per_atom": 25}, "measured": ["Measured on Ti2O3F (rutile, P42/mnm): density 4.26 g/cm³ (X-ray density, X-ray cell)."], "structure": {"cell": {"a": 2.98, "b": 9.37, "c": 4.715}, "sites": [["Ti", "2a", 0, 0.1152, 0], ["Ti", "2a", 0, 0.6148, 0.0655], ["O", "2a", 0, 0.482, 0.7513], ["O", "2a", 0, 0.7767, 0.3349], ["O", "2a", 0, 0.9709, 0.7276], ["F", "2a", 0, 0.2726, 0.3399]], "relaxed_in": "r²SCAN+U (U = 1.4 eV on Ti)", "before_relaxation": {"source": "a calculated one, made by putting other elements into a structure from the Materials Project or the Crystallography Open Database and relaxing it with the learned potential PET-OMat", "space_group": "Pmn2_1", "cell": {"a": 2.987, "b": 9.485, "c": 4.745}, "sites": [["Ti", "2a", 0, 0.1135, 0], ["Ti", "2a", 0, 0.6157, 0.0793], ["O", "2a", 0, 0.4799, 0.7535], ["O", "2a", 0, 0.7749, 0.3383], ["O", "2a", 0, 0.9696, 0.7321], ["F", "2a", 0, 0.2782, 0.3478]]}}, "notes_on_the_results": {"notes": ["Through its 5 O and 1 F, Ti1 shares edges with 2 Ti, and corners with 8 Ti (Ti–O/F–Ti 131 to 135°). Through its 4 O and 2 F, Ti2 shares edges with 2 Ti, and corners with 8 Ti (Ti–O/F–Ti 130 to 135°).", "Another structure of this formula, one from Alexandria in space group Pnnm, lies 3 meV per atom below the crystal, which counts as a tie, and its volume is about 4% smaller.", "Occupations of the d shells' natural orbitals, out of 1 for each spin, with U = 1.4 eV on Ti: Ti1, majority 0.41, 0.27, 0.26, 0.17, 0.15 and minority 0.27, 0.24, 0.14 × 2, 0.11; Ti2, majority 0.67, 0.29, 0.22, 0.14, 0.13 and minority 0.24, 0.20, 0.12 × 2, 0.08.", "The electrons with a U may settle in several states, and this is the lowest that a search found in this cell.", "Its electrons could fill whole bands, but these overlap the next by at least 0.71 eV.", "The crystal comes out as a metal with its U, which suits insulators: a U favours moments, and an order of charges or orbitals that would open a gap can be missed."]}, "run_times": {"relaxation_and_ground_state": ["The learned potential PET-MAD, first guess at the structure, which DFT may not use (12 atoms): 9 s on 4 vCPUs (AMD EPYC).", "r²SCAN+U single point, 9 runs (12 atoms): from 12 s (48 k-points, spin-polarised, light settings) to 29 s (216 k-points, spin-polarised, light settings) on 4 vCPUs (AMD EPYC), summing to 3.1 min.", "r²SCAN+U single point, 21 runs (spin-polarised): from 11 s (24 atoms, 108 k-points, light settings) to 65 s (12 atoms, 672 k-points) on 16 vCPUs (AMD EPYC), summing to 9.6 min.", "r²SCAN+U search for the lowest filling of the orbitals, 2 runs (12 atoms, 30 k-points, spin-polarised, light settings): 14 to 85 s each on 4 vCPUs (AMD EPYC).", "r²SCAN+U relaxation, 2 runs (spin-polarised): 20 s (12 atoms, 288 k-points, 5 steps) and 81 s (24 atoms, 144 k-points, 11 steps) on 16 vCPUs (AMD EPYC).", "r²SCAN+U single point with band energies, 2 runs (12 atoms, 672 k-points, spin-polarised): 18 s (bands at 11 k-points) and 39 s (bands at 294 k-points) on 16 vCPUs (AMD EPYC).", "Together these used 3.6 vCPU-hours."]}}